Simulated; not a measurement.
{"material": "amorphous Si₆₃Ca₁₄Zn₁₂B₁₁ oxide", "nominal_atomic_percent": {"B": 4.1, "Ca": 5.21, "O": 62.76, "Si": 23.46, "Zn": 4.47}, "how_its_cells_were_made": "The learned potential PET-MAD-S 1.6 cooled 6 melts of about 99 atoms (starting temperature 4000 to 4500 K) at 110 to 120 K/ps, with its pressure corrected to DFT's, to 45% of their starting temperature, and then to 300 K in a few ps. VASP, in r²SCAN+rVV10 without spin, then relaxed each glass's atoms and volume at 0 K. Springs kept the hot anions from pairing. So fast a quench leaves more disorder than a real glass has, and the composition may really crystallise or unmix.", "cell": "Number 5 of 6. One cell's values scatter about the glass's.", "atoms_in_the_cell": {"B": 4, "Ca": 5, "O": 61, "Si": 23, "Zn": 4}, "structure": {"method": "A learned potential's quench, last relaxed in r²SCAN+rVV10 by our DFT code.", "cubic_cell_side_angstrom": 11.264, "positions_angstrom": {"B": [[1.59, 0.58, 2.77], [7.8, 2.6, 11.07], [4.38, 8.98, 1.27], [10.79, 10.8, 3.72]], "Ca": [[5.42, 0.6, 10.75], [9.72, 0.42, 0.9], [8.24, 8.4, 4.67], [9.21, 7.53, 0.69], [10.46, 3.02, 7.19]], "O": [[0.23, 0.31, 2.78], [8.55, 2.06, 2.78], [4.34, 1.67, 2.96], [10.76, 9.8, 8.83], [1.78, 8.43, 8.6], [1.83, 4.83, 5.02], [0.71, 8.63, 1.82], [8.57, 1.78, 7.82], [8.64, 5.71, 4.56], [4.88, 7.81, 1.72], [7.39, 0.11, 0.93], [10.94, 4.09, 9.73], [3.86, 2.0, 9.36], [0.19, 1.56, 10.46], [6.44, 5.39, 5.69], [0.77, 7.12, 4.06], [6.88, 4.1, 3.35], [4.37, 5.14, 7.43], [1.43, 5.85, 8.78], [1.34, 3.18, 8.03], [1.84, 11.06, 8.41], [7.11, 3.09, 0.86], [11.2, 4.7, 3.33], [2.27, 3.92, 10.36], [4.83, 4.46, 9.92], [2.4, 0.11, 3.79], [3.08, 9.24, 1.17], [6.81, 9.82, 5.55], [10.83, 5.52, 5.87], [4.34, 4.42, 4.85], [6.39, 6.27, 8.74], [7.28, 1.12, 4.94], [1.29, 9.87, 10.74], [9.83, 9.71, 0.1], [6.06, 10.87, 3.23], [11.23, 3.45, 1.07], [7.26, 8.87, 2.11], [8.54, 11.02, 9.53], [2.85, 3.77, 2.76], [6.53, 6.82, 3.51], [4.74, 0.4, 5.29], [2.85, 2.33, 5.02], [8.81, 7.21, 6.63], [8.66, 8.29, 9.61], [5.23, 10.04, 0.92], [3.82, 6.85, 9.31], [7.13, 2.0, 10.05], [7.18, 6.52, 0.91], [9.53, 11.25, 4.04], [5.79, 3.05, 6.67], [1.88, 7.34, 10.98], [9.03, 4.53, 1.94], [6.2, 0.42, 8.45], [2.05, 1.41, 1.79], [4.06, 2.67, 0.54], [9.43, 2.45, 5.27], [9.17, 2.54, 11.05], [10.88, 6.12, 1.0], [11.25, 9.62, 4.15], [9.68, 7.95, 2.99], [8.77, 4.52, 7.05]], "Si": [[7.69, 0.93, 8.84], [1.21, 4.31, 9.17], [7.9, 3.47, 2.24], [0.49, 5.59, 4.54], [5.19, 4.51, 6.21], [7.08, 5.47, 4.2], [4.93, 5.74, 8.87], [6.61, 10.33, 1.82], [9.22, 5.75, 6.11], [3.63, 1.07, 4.32], [9.45, 9.67, 9.8], [1.68, 8.72, 0.55], [11.22, 8.24, 3.2], [10.64, 4.81, 1.8], [3.31, 2.44, 1.96], [6.25, 11.08, 4.83], [3.77, 3.33, 10.31], [6.46, 7.4, 1.95], [2.23, 7.12, 9.41], [10.76, 2.93, 10.88], [1.1, 9.84, 9.1], [8.74, 1.43, 4.28], [2.92, 3.85, 4.4]], "Zn": [[1.59, 1.49, 9.08], [7.86, 7.26, 8.3], [7.74, 2.93, 6.49], [5.01, 1.75, 7.8]]}}, "density": {"method": "The volume that VASP's r²SCAN+rVV10 gave after the learned potential's quench.", "known_error": "It was 4% from the measured density (root mean square) in 45 oxide glasses and dense films.", "g_per_cm3": 2.47}, "thermal_conductivity": {"method": "Calculated by the harmonic theory of Allen and Feldman, in r²SCAN+rVV10 without spin, by our plane-wave PAW DFT code. That relaxed the cell's atoms again at its volume, to 0.003 eV/Å, and found its force constants by perturbation theory, at 500 eV and Γ. They were interpolated to 4×4×4 wavevectors, with the long-ranged forces of the Born charges. A mode's diffusivity sums its couplings to the others by the heat flux, and we gave that sum's delta function a Gaussian's standard deviation of 1.5 meV, which is four spacings of the lower half of the modes. The modes have Bose–Einstein statistics, and the structure is frozen at every temperature. Anharmonicity, the long free paths of sound waves, any electrons' heat and a film's interfaces are left out.", "known_error": "It usually reads low, and it failed its check on films. For about 55 bulk oxide glasses at room temperature, it gave a median 0.8 of the measured value, and 0.65 to 1.1 for eight in ten. About a quarter of those were measured as diffusivities, which we multiplied by our own heat capacities. For 19 oxide and nitride films the median was 0.8 too, but that range was 0.5 to 1.6, and it predicted the changes between one laboratory's films no better than assuming none. In–Zn and In–Ga–Zn oxides read 0.45 to 0.75, and no oxide of Hf or Zr could be checked. Other temperatures are nearly unchecked, and the cold values can be much lower still, as Si₃N₄'s was at 100 K.", "at_300_k_w_per_m_k": 0.653, "along_x_y_and_z_at_300_k_w_per_m_k": [0.704, 0.73, 0.526], "by_temperature_w_per_m_k": {"100 K": 0.367, "150 K": 0.481, "200 K": 0.557, "250 K": 0.612, "300 K": 0.653, "400 K": 0.711, "500 K": 0.748, "600 K": 0.773}}, "dielectric_response": {"method": "Perturbation theory in r²SCAN+rVV10 by our DFT code, on a shifted 2×2×2 mesh, with the ions' part from the harmonic modes at Γ. One soft mode can dominate that part in a cell.", "known_error": "These weren't themselves checked against measurements. In 356 oxide cells both constants were a median 2% above those of a method in VASP, whose static constant erred by about 25% against measured oxides. That one was 1.6 to 1.8 times too high for five of nine films with much La or Zr, and only 0.4 to 0.6 of the four highest measured constants, those of Nb₂O₅, SrTa₂O₆, LaLuO₃ and a bismuth borate.", "electronic_dielectric_constant": 2.31, "static_dielectric_constant": 5.46, "mean_born_charges_e": {"B": 2.19, "Ca": 2.29, "O": -1.62, "Si": 3.09, "Zn": 1.95}}, "run_times": ["r²SCAN+rVV10 relaxation, perturbation theory with a field and Allen–Feldman sums in our DFT code (97 atoms): 409 s on 16 vCPUs (AMD EPYC)."]}